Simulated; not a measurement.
{"molecule": "CHFI2", "what": "The cross section and rate for the ionisation of fluorodiiodomethane by electrons, with its polarisability, in the gas", "formula": "CHFI2", "about": "Each species is calculated as one molecule in vacuum, in its lowest form found. Molecules are chosen to fill series, and some have never been made.", "series": ["The ions of CFI2X, in the gas", "The ions of CHI2X, in the gas", "The ions of CHFX2, in the gas", "The ions of CHFIₙ, in the gas"], "method": {"structure": "The lowest form found of the neutral, a singlet, from starts that the learned potential OrbMol-v2 proposed. It was relaxed in ωB97X-D3(BJ), in PySCF.", "cross_section": "The binary-encounter-Bethe (BEB) model of Kim and Rudd (Phys. Rev. A 50, 3954), a formula with no fitted constant, on the binding and kinetic energies of Hartree–Fock orbitals from PySCF 2.15.1. Those are in def2-TZVP. The level with the largest share (92%) of the orbital that ωB97X-D3(BJ)'s ion lacks is moved to ωB97M-V's vertical ionisation energy, as is any that lies above that, and the others keep Hartree–Fock's energies, which are often too deep. The rates depend strongly on those levels, so they're rougher than the peak. It's the total over all the ions that a collision gives, but leaves out excitation followed by autoionisation. Orbitals of like energies are listed together. Atoms beyond Ne have that basis uncontracted, and SBKJC core potentials, after Huo and Kim (Chem. Phys. Lett. 319, 576). Ionisation from those cores is left out.", "on_G₀W₀'s_levels": "The same sum, on ωB97X-D3(BJ)'s orbitals in that basis, with their binding energies from PySCF's G₀W₀ (density-fitted, by analytic continuation), and with no level moved. Each estimates a band of the photoelectron spectrum, without spin–orbit coupling, though beyond about 20 eV a real band often breaks up into satellites. Levels that DFT puts deeper than 40 eV only keep DFT's energies, and are marked so. A level's make-up is Löwdin's, in the free atoms' orbitals.", "dipole_and_polarisability": "ωB97M-V without its VV10 term, in PySCF, with all electrons in x2c-TZVPPall and diffuse functions. The polarisability is the electronic part alone, from the dipole in small static fields."}, "checks_against_measurements": ["On 13 measured peak cross sections of main-group molecules (etchants, CO2 and halides of Si, Ga, Ge and Sn), BEB on Hartree–Fock's levels is off by a mean of 1.54 Å² (20.6%), and it misses the limits that were set beforehand (20% in values, 50% in their differences, and 85% of those with the right sign). Its mean signed error is -9.8%, and its largest is 3.71 Å². Its differences between related molecules are 38% off, and 10 of the 11 that are clearly not zero have the right sign. On those 13, BEB on G₀W₀'s levels is off by 22.7%, and misses the limits too. On 7 more (alcohols, oxides of nitrogen and C2H2), which are too few to judge, the two are off by 12.5% and 20.6%, or 16.1% and 19.5% with a rough value for SiMe4.", "The rates, and the cross sections away from the peak, aren't checked.", "On 240 measured photoelectron bands up to 20 eV, of 50 small closed-shell molecules with no metal (matched in order), G₀W₀ is off by a mean of 0.24 eV (1.6%) and at most 1.0 eV, which passes the limit of 3% that was set beforehand. On 58 measured first bands of closed shells, many with heavy atoms, G₀W₀ is off by a mean of 0.15 eV (1.3%) and at most 0.5 eV, which passes the limit of 3% that was set beforehand. Radicals' aren't checked.", "On 16 measured polarisabilities (of hydrides, halides, three metallocenes and OsO4), ωB97M-V is off by a mean of 0.31 Å³ (3.6%), which passes the limit of 6% that was set beforehand, as do its trends. It had no case like this one, so this counts as unchecked."], "vertical_ionisation_energy_eV": {"ωB97M-V": 9.49, "PBE0-D3(BJ)": 9.25, "r²SCAN-D4": 9.15, "B2GP-PLYP-D3(BJ)": 9.36, "CCSD(T)": 9.47}, "Hartree–Fock_orbitals_[binding_eV,kinetic_eV,electrons]": [[9.9, 14.8, 2, "moved to the ionisation energy"], [10.6, 14.7, 4], [11.1, 14.9, 2], [12.9, 30.3, 2], [14.7, 37.2, 2], [18.7, 61.6, 2], [19.5, 74.3, 2], [20.6, 63.2, 2], [23.3, 38.5, 2], [24.9, 13.2, 2], [28.2, 33.4, 2], [45.0, 100.0, 2], [310.8, 436.4, 2], [716.6, 1013.4, 2]], "BEB_cross_section_Å²": {"10 eV": 0.112, "12 eV": 1.19, "15 eV": 3.34, "20 eV": 6.3, "30 eV": 9.93, "50 eV": 12.4, "70 eV": 12.6, "100 eV": 11.9, "200 eV": 9.08, "500 eV": 5.2, "1000 eV": 3.12}, "its_peak": {"eV": 63, "Å²": 12.7}, "BEB_rate_coefficient_for_Maxwellian_electrons_m³_per_s": {"kT = 2 eV": {"value": 5.6e-16, "with_the_methods'_highest_and_lowest_ionisation_energies": [5.6e-16, 6.2e-16]}, "kT = 3 eV": {"value": 4.1e-15, "with_the_methods'_highest_and_lowest_ionisation_energies": [4.1e-15, 4.4e-15]}, "kT = 5 eV": {"value": 2.4e-14, "with_the_methods'_highest_and_lowest_ionisation_energies": [2.4e-14, 2.5e-14]}, "kT = 10 eV": {"value": 1.1e-13, "with_the_methods'_highest_and_lowest_ionisation_energies": [1.1e-13, 1.1e-13]}}, "on_G₀W₀'s_levels": {"G₀W₀_levels_[binding_eV,kinetic_eV,electrons,make-up]": [[9.7, 15.0, 2, "99% I 5p"], [10.2, 15.7, 4, "96% I 5p"], [10.7, 16.4, 2, "94% I 5p"], [12.3, 39.5, 2, "48% I 5p, 25% F 2p"], [13.5, 50.9, 2, "40% F 2p, 27% I 5p"], [16.7, 57.1, 2, "51% F 2p"], [16.9, 65.8, 2, "69% F 2p"], [18.4, 58.1, 2, "49% F 2p, 31% C 2p"], [20.8, 41.7, 2, "40% I 5s, 23% F 2p"], [22.0, 12.6, 2, "81% I 5s"], [24.4, 29.9, 2, "41% I 5s, 30% C 2s"], [38.5, 99.3, 2, "78% F 2s"], [284.5, 435.9, 2, "100% C 1s", "DFT's"], [674.8, 1012.8, 2, "100% F 1s", "DFT's"]], "BEB_cross_section_Å²": {"10 eV": 0.0683, "12 eV": 1.34, "15 eV": 3.63, "20 eV": 6.74, "30 eV": 10.7, "50 eV": 13.4, "70 eV": 13.6, "100 eV": 12.8, "200 eV": 9.79, "500 eV": 5.61, "1000 eV": 3.37}, "its_peak": {"eV": 63, "Å²": 13.7}, "BEB_rate_coefficient_for_Maxwellian_electrons_m³_per_s": {"kT = 2 eV": 6.1e-16, "kT = 3 eV": 4.5e-15, "kT = 5 eV": 2.5e-14, "kT = 10 eV": 1.1e-13}, "agreement": "Its first level, at 9.67 eV, is within 1% of ωB97M-V's vertical ionisation energy without its spin–orbit shift. Its peak is 8% above that on Hartree–Fock's levels, and its rate at kT = 3 eV is 8% above theirs."}, "in_ωB97M-V": {"dipole_moment_D": 1.04, "mean_polarisability_Å³": 12.4}, "atoms_in_ωB97X-D3(BJ)_Å": "C 0.000 0.000 0.000; H 0.807 -0.561 -0.463; F 0.373 1.298 0.126; I -0.359 -0.838 1.913; I -1.696 -0.145 -1.261", "run_times": ["ωB97X-D3(BJ) relaxations of a neutral species, with its vibrations, and its single points in four functionals and with spin–orbit coupling, and its ions at that structure, its Hartree–Fock orbitals and its dipole in small fields, in PySCF (5 atoms): 528 s on 4 vCPUs (AMD EPYC).", "ωB97X-D3(BJ) single points of a neutral and its cation, with the neutral's Hartree–Fock orbitals and G0W0 levels, in PySCF (5 atoms): 33 s on 4 vCPUs (Intel Xeon)."]}